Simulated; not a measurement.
{"step": "ZrI4* + AlH3* → AlH3I* + ZrI3*", "face": "D0₂₃-ZrAl₃(110)", "about": "Part of a network of reactions for the thermal atomic layer deposition of ZrAl3 on itself. The slab was cut from the crystal at rev-vdW-DF2's lattice (a = 4.007, c = 17.296 Å), and is 8.6 Å thick, with its lowest 57% of atoms held and Al outermost. In rev-vdW-DF2 it had the lowest surface energy of 26 endings of 5 low-index faces that aren't polar, each in its smallest cell, at chemical potentials midway between those of the film's equilibria with its two neighbouring solids. In rev-vdW-DF2's tests of this slab with Cl, CO and an adatom, a finer k-mesh than the energies' moved an energy of adsorption by up to 0.03 eV (1.9%), a wider cell (where the site was the same) by 0.01 eV (0.7%), and more held layers by 0.05 eV (3.6%), where the percentages are of those energies' mean size. The film is taken to be this form of the crystal, though it may grow in another, or be amorphous.", "method": "Plane-wave PAW DFT in our DFT code. rev-vdW-DF2 made the structures and vibrations, from starts that learned potentials proposed, and r²SCAN+rVV10, optB88-vdW and RPBE are single points on those structures. optB88-vdW is close kin to rev-vdW-DF2, so their agreement shows little, and RPBE has no dispersion, so it binds large fragments too weakly. A star marks what is adsorbed. Each fragment is alone in its cell on a clean face, where a film that grows is crowded and rough. Energies are electronic, with no zero-point energy unless they say so. The slab is Al66Zr18, with its lowest 48 atoms held, in a cell of 1.47 nm² by 25 Å, with a dipole correction. Its k-mesh is 2×2 shifted for structures and 3×3 shifted for energies, which are extrapolated from a Gaussian smearing of 0.2 eV. Each energy had a search for lower electronic states. rev-vdW-DF2's also tested for a magnet, and the other methods have spin only where it found one. Wavenumbers are with the slab held still, so by the reduced mass the stretch of a bond to one of its atoms is too low, by up to about half where that atom is much the lighter. Reactants and products are each at their lowest found, and apart, from runs that aren't among those timed here. For a metal complex that any cycle doses, a whole silane, H2, O2, O3 and N2O, that is only among the forms in which it lands from the gas. Atoms count as bonded within 1.22 times the sum of their covalent radii plus 0.1 Å, and hollows of different stacking aren't told apart.", "search": "The learned potential PET-MAD began 18 scans and 40 guesses with the bonds half made, and refined the lowest, which it also tried at 24 other places. Another learned potential climbed from 32 copies of the lowest tops. DFT tried 3 of the lowest paths, and a lower one may exist. Moves between sites and conformers are taken to be faster than the step. One calculator jumped between all these structures, which is the likely cause of any warning on its trajectory's energy.", "known_errors": ["Against 15 barriers of small molecules on Ru, Rh, Ir and NiAl, derived from measurements (three are those of functionals that match molecular beams, one of them RPBE), the mean absolute error was 0.41 eV (46% of the mean size) in rev-vdW-DF2, 0.50 (55%) in r²SCAN+rVV10, 0.35 (39%) in optB88-vdW and 0.16 (18%) in RPBE. On average rev-vdW-DF2 put the 7 from the gas 0.56 eV (77%) too low, the 5 splittings on the surface 0.29 eV (31%) too low and the 3 recombinations 0.28 eV (22%) too high. In rev-vdW-DF2, 29 differences between them of over 0.2 eV (0.87 on average) were 58% off, and 86% had the right sign. So rev-vdW-DF2 missed our pass mark (0.2 eV and 25%, with differences under 50% off and 85% right in sign). RPBE met it. Trends between faces are barely tested. No measured case had a halogen, a precursor or a large ligand, or was on Mo or a silicide.", "In all 26 whole reactions that were checked against tabulated enthalpies (of metal halides, carbonyls and RuO₄), all four methods put the way from the gaseous precursor to the film too far uphill, by a mean 1.6 to 1.9 eV a molecule (47% to 57% of the mean size). Their spread doesn't show this error, and how it's shared among the steps is unknown.", "A random 162 steps were searched again on PET-MAD alone, about three times as hard and from another seed. In rev-vdW-DF2 its top was over 0.1 eV lower (about 14% of a typical barrier) in 24, and that much higher in 11. Only 10 of the lower ones were converged saddles that lead to the products, and those were at most 0.5 eV lower.", "As a test of the program alone, VASP made r²SCAN+rVV10 single points on the same structures for 1099 steps of smaller fragments without spin. Its barriers differed from our DFT code's by a mean 0.004 eV (0.6% of their mean size), and by at most 0.03."], "outcome": "The top is a saddle that was converged on DFT's forces, with a negative curvature along its mode. DFT relaxations from its two sides gave the structures before and after it. Those could stop at 0.05 eV/Å, so either may be a shelf and no true minimum.", "top_above_the_reactants_eV": {"rev-vdW-DF2": 0.79, "r²SCAN+rVV10": 0.89, "optB88-vdW": 0.81, "RPBE": 0.81, "range": "0.10 eV, 12% of their mean size (0.10 eV without RPBE)"}, "reaction_energy_eV": {"rev-vdW-DF2": 0.41, "r²SCAN+rVV10": 0.46, "optB88-vdW": 0.44, "RPBE": 0.25, "range": "0.21 eV, 54% of their mean size (0.05 eV without RPBE)", "signs": "agree"}, "rates": {"about": "By transition-state theory, at kT/h over the highest in free energy of the top and the two sides, with no tunnelling, diffusion or count of equivalent paths. Where two fragments meet, a constant is per site, and is to be multiplied by both coverages. The adsorbate's atoms vibrate harmonically on a rigid slab, with imaginary modes and those under 50 cm⁻¹ raised to that, which understates the entropy of what is loosely bound.", "°C": [200, 300, 400], "forward": {"rev-vdW-DF2_zero_point_change_to_the_top_eV": -0.03, "rev-vdW-DF2_prefactor_over_the_top_at_300_°C_per_s": "2.5e+12", "log10_rate_constant_per_s": {"rev-vdW-DF2": [4.3, 5.7, 6.7], "r²SCAN+rVV10": [3.2, 4.8, 5.9], "optB88-vdW": [4.1, 5.5, 6.5], "RPBE": [4.0, 5.5, 6.5], "range": [1.1, 0.9, 0.8], "range_without_RPBE": [1.1, 0.9, 0.8]}}, "backward": {"rev-vdW-DF2_zero_point_change_to_the_top_eV": -0.01, "rev-vdW-DF2_prefactor_over_the_top_at_300_°C_per_s": "1.1e+12", "log10_rate_constant_per_s": {"rev-vdW-DF2": [8.1, 8.8, 9.3], "r²SCAN+rVV10": [7.5, 8.3, 8.8], "optB88-vdW": [8.1, 8.8, 9.3], "RPBE": [6.1, 7.1, 7.9], "range": [2.0, 1.7, 1.4], "range_without_RPBE": [0.6, 0.5, 0.5]}}}, "in_rev-vdW-DF2": {"apart": {"ZrI4*": "Zr to 4 Al and 1 Zr; I to 1 Al (×4)", "AlH3*": "Al to 2 Al and 1 Zr; H to 1 Al (×2)", "AlH3I*": "Al to 4 Al and 1 Zr; H to 1 Al (×3); I to 1 Al", "ZrI3*": "Zr to 5 Al; I to 1 Al (×3)"}, "along_the_path": {"before": {"eV_against_the_top_on_the_structures_mesh": -0.36, "parting_Zr1–I2_Å": 2.97, "forming_I2–Al6_Å": 4.46, "bonded": "Zr to 4 Al and 1 Zr; I to 1 Al (×4); Al to 3 Al and 1 Zr; H to 1 Al (×3)"}, "top": {"eV_against_the_top_on_the_structures_mesh": 0.0, "parting_Zr1–I2_Å": 3.99, "forming_I2–Al6_Å": 2.93, "bonded": "Zr to 4 Al and 1 Zr; I to 1 Al (×4); Al to 4 Al and 1 Zr; H to 1 Al (×3)"}, "after": {"eV_against_the_top_on_the_structures_mesh": -0.04, "parting_Zr1–I2_Å": 4.86, "forming_I2–Al6_Å": 2.78, "bonded": "Zr to 4 Al and 1 Zr; I to 1 Al (×4); Al to 4 Al and 1 Zr; H to 1 Al (×3)"}}, "at_the_top": {"bonds_to_the_slab_Å": {"Zr1–Zr(s)": [3.05], "Zr1–Al(s)": [3.06, 3.13, 3.17, 3.24], "I2–Al(s)": [2.81], "I3–Al(s)": [2.89], "I4–Al(s)": [2.88], "I5–Al(s)": [2.94], "Al6–Al(s)": [2.73, 2.76, 2.82, 3.01], "Al6–Zr(s)": [2.81], "H7–Al(s)": [1.83], "H8–Al(s)": [1.77], "H9–Al(s)": [1.81]}, "own_bonds_Å": {"Zr1–I3": 2.83, "Zr1–I4": 2.88, "Zr1–I5": 2.85, "I2–Al6": 2.93, "Al6–H7": 1.76, "Al6–H8": 1.81, "Al6–H9": 1.84}, "bader_charge_e": -2.22, "bader_charges_e": {"Zr1": 1.28, "I2": -0.68, "I3": -0.57, "I4": -0.6, "I5": -0.57, "Al6": 1.36, "H7": -0.82, "H8": -0.82, "H9": -0.81}, "work_function_eV": {"clean": 4.21, "with_it": 4.43}, "d_band_centre_of_the_bonded_atoms_when_clean_eV": 1.24, "largest_move_of_a_slab_atom_Å": 0.21, "wavenumbers_cm-1": "29i 17 27 34 37 54 58 63 67 70 89 99 146 159 193 201 229 241 552 624 710 775 951 1091 1151 1198 1238", "structure_Å": "Zr1 0.00 0.00 1.61; I2 -3.54 -1.51 2.64; I3 0.49 -2.58 2.65; I4 -1.09 2.35 2.86; I5 2.58 0.79 2.53; Al6 -3.88 -4.02 1.18; H7 -3.83 -5.75 1.51; H8 -2.09 -4.12 1.46; H9 -5.62 -3.86 1.73; Zr(s) -0.05 0.28 -1.43; Al(s) -0.61 2.78 0.06; Al(s) -2.53 0.77 -0.07; Al(s) 2.59 -0.26 -0.21; Al(s) 0.55 -2.37 -0.24; Al(s) -4.51 -1.33 0.00; Zr(s) -4.06 -3.75 -1.61; Al(s) -6.43 -3.38 0.18; Al(s) -1.50 -4.30 -0.20; Al(s) -3.54 -6.36 -0.19"}}, "run_times": ["a search for a fragment's poses with the learned potential PET-MAD (89 atoms): 1,055 s on 16 vCPUs (Intel Xeon).", "a search for a step's saddles with the learned potential PET-MAD (93 atoms): 2,670 s on 16 vCPUs (Intel Xeon).", "rev-vdW-DF2 search for a saddle and its ends in our DFT code, with the learned potential PET-MAD choosing the steps, 2 runs (93 atoms): 219 to 537 s each on 16 vCPUs (AMD EPYC).", "rev-vdW-DF2 relaxation of a slab in our DFT code (84 atoms): 34 s on 16 vCPUs (Intel Xeon).", "rev-vdW-DF2 single point on a slab in our DFT code, with a search for lower electronic states, 3 runs (84 to 93 atoms): 63 to 272 s each on 16 vCPUs (AMD EPYC, Intel Xeon).", "r²SCAN+rVV10 single point on a slab in our DFT code, with a search for lower electronic states, 2 runs (84 to 93 atoms): 99 to 197 s each on 16 vCPUs (AMD EPYC).", "optB88-vdW single point on a slab in our DFT code, with a search for lower electronic states, 2 runs (84 to 93 atoms): 56 to 67 s each on 16 vCPUs (AMD EPYC, Intel Xeon).", "RPBE single point on a slab in our DFT code, with a search for lower electronic states, 2 runs (84 to 93 atoms): 31 to 48 s each on 16 vCPUs (AMD EPYC, Intel Xeon).", "searches for saddles and their ends with a learned potential, and not DFT (93 atoms): 29 s on one shared H100.", "rev-vdW-DF2 force constants of an adsorbate by finite differences in our DFT code, 2 runs (93 atoms): 377 to 1,235 s each on 16 vCPUs (Intel Xeon)."]}